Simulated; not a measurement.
{"material": "amorphous SiO₂/largely crystalline HfO₂ with an oxide layer of 75% Rb and 25% Mg", "family": "dipole layers between amorphous silica and largely crystalline hafnia", "design": {"dopant": "Rb", "codopant": "Mg", "share": 25}, "added_cations_1e14_per_cm2": {"Mg": 1.81, "Rb": 5.44}, "method": "Learned potentials made this structure. NEP89 quenched the two films, and PET-MAD relaxed them, and then, with every mass set to 25 u, melted the middle of the stack at 5000 K, held it at 3200 K for 4.5 ps, cooled it to 1400 K in 9 ps and then to 100 K, and relaxed it. r²SCAN at 500 eV (PAW, Γ point, dipole correction) then relaxed it for up to 12 steps, towards 0.12 eV/Å. Atoms tagged 0 stayed where the potentials put them, and those tagged 2 moved as one body. The undoped stacks' and crystalline oxides' values were calculated beforehand in the DFT code, with the same PAW files. A threshold shift is the vacuum step of a blank, which is the same stack with a layer of HfO₂, less this stack's.", "check_against_measurements": "This method missed its check: for six elements, differences between mean shifts were 0.32 V off, where 0.25 was allowed and predicting no change gives 0.44. That supports a large change's direction, and not its size. The other quantities are unchecked. No measured shift was compared for Rb.", "limits": "There is no silicon channel, gate metal or fixed charge, and the layer was put at the interface by hand. The potentials have no explicit long-range electrostatics. PET-MAD's energies favour large dipoles more than r²SCAN's do, so it probably exaggerates differences between layers. The slab's free faces can set its gap. The melt's height is fixed by an assumed volume for each oxide, which the added thickness mostly repeats.", "note": "This is one small glass. Its step scatters from glass to glass by 0.6 to 1.2 V, depending on the layer, so only the mean of many is a prediction. A state's shares are as the DFT code divides it among the atoms, and another division would give other shares.", "zero_of_the_shifts": "The blank only adds HfO₂ to HfO₂, which should shift nothing, yet its vacuum step lies 0.26 ± 0.05 V from that of the stack with no layer, for an unknown cause. So the zero of these shifts is unsure by about that much, and those from the blank were mostly more negative than the measured ones.", "threshold_shift_of_all_cells_V": {"mean": -1.719, "standard_error": 0.12, "cells": 122, "mean_from_the_stack_with_no_layer": -1.463}, "r2SCAN": {"vacuum_step_hafnia_less_silica_eV": -1.23, "slab_gap_eV": 3.339, "highest_filled_state_shares": {"Si": 0.04, "O": 0.94, "Hf": 0.0, "Rb": 0.02, "Mg": 0.0}, "lowest_empty_state_shares": {"Si": 0.0, "O": 0.41, "Hf": 0.59, "Rb": 0.0, "Mg": 0.0}, "threshold_shift_V": -1.074, "largest_force_left_eV_per_angstrom": 0.678, "dopants": {"Mg": {"effective_coordination_number": 4.64, "oxygen_bond_angstrom": 2.019, "share_of_its_oxygens_on_Si": 0.5, "share_of_its_oxygens_on_Hf": 0.8}, "Rb": {"effective_coordination_number": 5.26, "oxygen_bond_angstrom": 2.956, "share_of_its_oxygens_on_Si": 0.83, "share_of_its_oxygens_on_Hf": 0.34}}, "Si_O_Si_bridges": 41, "oxygens_on_one_Si": 14, "O_O_bonds": 0}, "structure_from_the_learned_potentials": {"cell_angstrom": [10.5, 10.5, 29.0], "elements": "Si O Si Si Si O O Si O O Si O O O O O Si O Si O O O O Si O Si Si O O O O Si O O O Si Si Si O O O Si Si Si Si O Si O O O O O O Si O O Si O O O O O O O O O Si O O Si O O Hf Hf O O O O Hf O Hf O O O O O O O Hf O O O O Hf Hf O O O Hf Hf O O Hf Hf O O O Hf O O O O O O O Hf Hf O Hf O O O O O O O O Hf O Hf O Hf Hf O O Hf O Hf O Hf O Hf Hf O Rb O O Rb O Mg Rb O Rb Rb O Mg Rb", "tags": "0001010000011000011101010110001101000011101101101010110000110100111010112122212111221112112122221221222122112211222122111122111212112112212211111111111111111", "positions_angstrom": [[4.517, 4.554, 6.166], [3.075, 4.313, 6.86], [4.161, 9.939, 6.184], [3.865, 4.08, 13.032], [8.043, 7.101, 6.249], [7.417, 9.0, 12.397], [4.951, 3.144, 5.51], [3.866, 0.668, 8.664], [1.1, 3.578, 8.527], [8.564, 9.489, 8.615], [5.426, 1.963, 6.527], [8.748, 1.251, 14.763], [8.479, 2.594, 12.452], [9.339, 2.092, 8.255], [1.422, 2.11, 6.419], [8.844, 5.83, 5.653], [1.598, 0.598, 7.0], [6.792, 8.249, 16.599], [6.024, 8.304, 12.652], [2.554, 8.918, 10.664], [9.036, 8.365, 6.311], [5.028, 3.408, 13.832], [6.899, 2.22, 7.093], [9.52, 5.334, 13.97], [2.257, 0.732, 8.478], [5.728, 5.458, 11.118], [1.811, 5.764, 14.603], [7.51, 6.721, 7.747], [4.508, 1.939, 7.881], [8.569, 0.456, 6.358], [4.205, 9.008, 16.269], [3.498, 9.941, 11.347], [5.689, 4.797, 7.273], [6.02, 6.776, 11.986], [2.621, 10.382, 5.964], [6.006, 6.187, 8.046], [9.541, 4.578, 6.368], [8.461, 1.982, 6.874], [2.006, 7.098, 15.503], [5.607, 6.05, 9.582], [2.724, 0.424, 12.436], [9.264, 9.726, 7.148], [2.031, 1.598, 13.301], [1.572, 0.955, 16.274], [1.624, 3.633, 6.974], [4.819, 9.293, 12.097], [9.457, 2.278, 13.775], [5.227, 0.574, 5.712], [6.985, 4.382, 10.997], [0.638, 4.596, 6.109], [4.238, 0.519, 10.221], [5.017, 7.252, 7.325], [0.388, 1.672, 13.215], [5.377, 7.947, 15.8], [9.304, 4.631, 8.002], [4.519, 5.859, 5.176], [5.155, 7.275, 5.698], [0.322, 10.137, 7.192], [8.891, 5.251, 12.452], [3.128, 5.373, 13.759], [6.736, 7.377, 5.314], [4.385, 4.689, 11.555], [4.384, 8.617, 5.277], [4.37, 9.854, 7.823], [8.732, 6.231, 14.996], [9.556, 3.701, 10.399], [8.443, 3.97, 11.584], [8.979, 3.137, 5.852], [0.529, 2.182, 16.474], [10.008, 3.449, 8.887], [2.374, 1.194, 14.872], [2.604, 3.022, 12.805], [3.809, 2.992, 22.304], [2.218, 4.919, 19.803], [9.052, 1.581, 21.819], [3.811, 1.62, 23.779], [2.062, 4.11, 22.002], [3.874, 0.539, 19.773], [0.31, 2.995, 22.3], [5.888, 2.937, 18.297], [3.992, 9.87, 18.09], [1.573, 5.783, 17.95], [5.558, 1.581, 21.818], [3.807, 6.88, 23.75], [8.978, 2.558, 18.05], [7.387, 7.921, 20.046], [5.831, 0.216, 17.927], [2.064, 9.366, 21.99], [7.251, 9.221, 18.462], [1.449, 4.556, 15.627], [7.31, 4.44, 23.823], [0.315, 5.326, 20.173], [3.806, 4.438, 23.825], [0.313, 8.25, 22.271], [5.558, 5.588, 23.388], [9.058, 4.107, 22.008], [7.484, 2.704, 20.224], [3.815, 9.676, 23.809], [9.062, 0.325, 23.396], [9.17, 1.338, 19.705], [5.557, 4.108, 22.012], [0.312, 4.44, 23.817], [7.312, 8.246, 22.275], [0.408, 4.113, 17.236], [0.309, 6.88, 23.742], [5.555, 6.835, 21.796], [0.583, 10.163, 16.419], [9.311, 6.503, 19.724], [5.567, 9.364, 21.993], [2.062, 6.84, 21.792], [0.075, 8.13, 20.095], [2.252, 8.649, 18.204], [7.307, 1.622, 23.78], [0.314, 9.677, 23.809], [0.311, 1.621, 23.77], [7.55, 4.006, 18.596], [3.814, 8.247, 22.272], [7.307, 6.88, 23.751], [5.825, 6.506, 19.555], [5.151, 8.333, 18.877], [3.837, 6.017, 19.24], [9.21, 5.166, 17.841], [9.054, 6.836, 21.793], [7.316, 9.677, 23.814], [7.535, 5.351, 20.119], [8.93, 10.376, 18.04], [0.536, 0.281, 19.417], [2.061, 5.588, 23.381], [6.571, 5.702, 17.868], [7.307, 2.994, 22.305], [0.284, 2.587, 20.274], [5.777, 1.484, 19.636], [9.059, 5.588, 23.383], [9.081, 7.824, 18.01], [7.348, 0.205, 19.952], [5.564, 0.326, 23.397], [2.065, 1.583, 21.817], [2.093, 1.701, 19.626], [9.062, 9.365, 21.991], [2.065, 0.326, 23.394], [1.841, 3.392, 18.45], [0.2, 9.133, 18.322], [2.966, 7.028, 17.239], [4.67, 6.559, 16.267], [4.222, 3.713, 16.387], [0.5, 5.968, 13.652], [5.663, 8.078, 14.23], [2.526, 7.318, 8.732], [2.649, 0.931, 17.518], [9.336, 1.15, 16.59], [5.874, 0.861, 14.194], [9.614, 3.763, 14.474], [7.242, 0.516, 10.378], [9.818, 8.918, 13.988], [3.517, 3.162, 20.241], [8.054, 6.595, 16.738], [8.724, 7.502, 10.387]]}, "structure_after_r2SCAN": {"cell_angstrom": [10.5, 10.5, 29.0], "elements": "Si O Si Si Si O O Si O O Si O O O O O Si O Si O O O O Si O Si Si O O O O Si O O O Si Si Si O O O Si Si Si Si O Si O O O O O O Si O O Si O O O O O O O O O Si O O Si O O Hf Hf O O O O Hf O Hf O O O O O O O Hf O O O O Hf Hf O O O Hf Hf O O Hf Hf O O O Hf O O O O O O O Hf Hf O Hf O O O O O O O O Hf O Hf O Hf Hf O O Hf O Hf O Hf O Hf Hf O Rb O O Rb O Mg Rb O Rb Rb O Mg Rb", "tags": "0001010000011000011101010110001101000011101101101010110000110100111010112122212111221112112122221221222122112211222122111122111212112112212211111111111111111", "positions_angstrom": [[4.517, 4.554, 6.166], [3.075, 4.313, 6.86], [4.161, 9.939, 6.184], [4.336, 4.092, 13.059], [8.043, 7.101, 6.249], [7.953, 9.164, 12.163], [4.951, 3.144, 5.51], [3.866, 0.668, 8.664], [1.1, 3.578, 8.527], [8.564, 9.489, 8.615], [5.426, 1.963, 6.527], [9.388, 1.443, 14.919], [8.867, 2.698, 12.592], [9.339, 2.092, 8.255], [1.422, 2.11, 6.419], [8.844, 5.83, 5.653], [1.598, 0.598, 7.0], [7.708, 8.545, 16.546], [6.575, 8.507, 12.548], [2.99, 8.699, 10.967], [9.036, 8.365, 6.311], [5.523, 3.407, 13.8], [6.899, 2.22, 7.093], [10.092, 5.474, 13.913], [2.257, 0.732, 8.478], [6.088, 5.597, 11.162], [2.305, 5.946, 14.557], [7.51, 6.721, 7.747], [4.508, 1.939, 7.881], [8.569, 0.456, 6.358], [5.114, 9.266, 16.242], [3.85, 9.897, 11.413], [5.689, 4.797, 7.273], [6.442, 6.957, 11.948], [2.621, 10.382, 5.964], [6.006, 6.187, 8.046], [9.541, 4.578, 6.368], [8.461, 1.982, 6.874], [2.636, 7.409, 15.204], [5.791, 6.041, 9.625], [3.048, 0.408, 12.45], [9.264, 9.726, 7.148], [2.535, 1.686, 13.273], [2.469, 1.253, 16.306], [1.624, 3.633, 6.974], [5.314, 9.478, 12.096], [9.981, 2.425, 13.815], [5.227, 0.574, 5.712], [7.312, 4.481, 11.139], [0.638, 4.596, 6.109], [4.322, 0.498, 10.194], [5.017, 7.252, 7.325], [0.888, 1.792, 13.235], [6.307, 8.221, 15.763], [9.304, 4.631, 8.002], [4.519, 5.859, 5.176], [5.155, 7.275, 5.698], [0.322, 10.137, 7.192], [9.382, 5.372, 12.43], [3.628, 5.354, 13.864], [6.736, 7.377, 5.314], [4.755, 4.842, 11.631], [4.384, 8.617, 5.277], [4.37, 9.854, 7.823], [9.38, 6.463, 14.9], [9.762, 3.712, 10.426], [8.768, 4.057, 11.695], [8.979, 3.137, 5.852], [1.489, 2.514, 16.592], [10.008, 3.449, 8.887], [3.088, 1.448, 14.812], [3.098, 3.081, 12.675], [4.862, 3.284, 22.293], [3.354, 5.191, 19.8], [10.105, 1.873, 21.807], [4.864, 1.911, 23.767], [3.115, 4.402, 21.99], [4.851, 0.778, 19.768], [1.363, 3.287, 22.288], [6.91, 3.202, 18.231], [4.954, 10.108, 18.12], [2.926, 6.001, 17.82], [6.611, 1.873, 21.807], [4.86, 7.171, 23.738], [10.018, 2.959, 18.089], [8.439, 8.263, 20.044], [6.761, 0.505, 17.904], [3.117, 9.658, 21.979], [8.21, 9.559, 18.467], [1.776, 4.991, 15.714], [8.363, 4.732, 23.811], [1.357, 5.575, 19.788], [4.859, 4.729, 23.813], [1.366, 8.542, 22.259], [6.611, 5.88, 23.377], [10.111, 4.399, 21.996], [8.477, 3.019, 20.207], [4.868, 9.968, 23.797], [10.115, 0.617, 23.385], [10.16, 1.672, 19.721], [6.61, 4.399, 22.001], [1.365, 4.732, 23.806], [8.365, 8.538, 22.263], [1.333, 4.417, 17.529], [1.362, 7.171, 23.731], [6.608, 7.126, 21.785], [1.47, 10.474, 16.435], [10.303, 6.833, 19.679], [6.62, 9.656, 21.982], [3.115, 7.131, 21.781], [1.097, 8.412, 20.071], [3.168, 8.922, 18.073], [8.36, 1.914, 23.768], [1.367, 9.969, 23.797], [1.364, 1.913, 23.758], [8.503, 4.347, 18.593], [4.867, 8.539, 22.26], [8.36, 7.172, 23.739], [6.843, 6.838, 19.607], [6.165, 8.647, 18.896], [4.964, 6.267, 19.684], [10.109, 5.554, 17.829], [10.107, 7.128, 21.782], [8.369, 9.968, 23.802], [8.552, 5.669, 20.122], [9.898, 10.737, 18.088], [1.526, 0.597, 19.428], [3.114, 5.88, 23.37], [7.482, 6.008, 17.873], [8.36, 3.285, 22.294], [1.312, 2.912, 20.248], [6.729, 1.806, 19.617], [10.112, 5.879, 23.372], [10.044, 8.169, 17.972], [8.302, 0.532, 19.936], [6.618, 0.617, 23.386], [3.118, 1.875, 21.805], [3.11, 1.975, 19.62], [10.115, 9.656, 21.98], [3.118, 0.617, 23.383], [2.972, 3.648, 18.468], [1.16, 9.465, 18.33], [3.736, 7.458, 16.806], [5.535, 6.84, 16.158], [5.193, 4.112, 16.43], [1.082, 6.049, 13.483], [6.473, 8.355, 14.176], [2.41, 6.128, 10.669], [3.627, 1.177, 17.471], [10.273, 1.504, 16.636], [6.522, 0.991, 14.396], [10.199, 3.922, 14.418], [7.35, 0.635, 10.287], [10.357, 9.168, 13.855], [4.631, 3.383, 20.234], [8.971, 6.898, 16.733], [9.019, 7.526, 10.196]]}, "run_times": ["melt and quench of 2 cells with the learned potential PET-MAD, 64 runs (157 atoms): 2,213 to 6,063 s each on 4 vCPUs (AMD EPYC, Intel Xeon).", "r²SCAN relaxation, 122 runs (157 atoms): 121 to 1,077 s each on 16 vCPUs (AMD EPYC, Intel Xeon).", "HSE06 single point, 4 runs (157 atoms): 434 to 821 s each on 16 vCPUs (AMD EPYC, Intel Xeon)."]}